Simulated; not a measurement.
{"material": "amorphous Si₈₃Zr₁₇ oxynitride with 70% N", "family": "silicate glasses and oxynitrides", "design": {"base": "Si", "second": "Zr", "second_percent": 17, "third": null, "third_percent": 0, "fourth": null, "fourth_percent": 0, "nitrogen": 70}, "nominal_atomic_percent": {"N": 41.79, "O": 17.91, "Si": 33.45, "Zr": 6.85}, "method": "One cell of this glass, which learned potentials quenched from the melt and DFT then relaxed. One cell's values scatter about the glass's. Springs kept the hot anions from pairing. So fast a quench leaves more disorder than a real glass has, and the composition may really crystallise or unmix. VASP then calculated the cells in r²SCAN+rVV10 at one k-point, without spin. A cell counts as relaxed if no force is over 0.15 eV/Å. A learned potential proposes how the ions follow a strain or a field, and directions in which it slides are pinned. That can leave one cell's modulus a fifth too high. The moduli are Voigt's averages, an upper bound. Neighbours are counted within 1.32 times the cation's usual distance to its three nearest anions, and their means are over the cations. The mean bond length averages each kind of bond's median. The formation energy is from the elements' crystals and molecules, whose runs had their own cutoff and k-meshes, with no correction. The electrons' responses are plain r²SCAN's. The spectrum is of independent electrons on a finer mesh, with the empty bands raised by HSE06's shift. Tauc's line is fitted where α is 30,000 to 200,000 per cm, and no gap is given where it ends well below the cells' lowest transitions. The index is at 633 nm, from ε∞ in a finite field, with that spectrum's dispersion.", "check_against_measurements": {"summary": "Against measurements on dense films and bulk glasses of oxides and oxynitrides, this method's mean error, and its root-mean-square error in a change, were: density 1% low and 5% (45 cases); Young's modulus 18% low and 21% (29 cases); index 1% high and 3% (34 cases); dielectric constant κ 3% low and 37% (76 cases); Tauc gap 13% low and 23% (31 cases, and 1 with no value). Over amorphous materials of all sorts, they were 1% high and 2% for 50 bond lengths, and 1% high and 13% for 53 coordination numbers. No formation energy or thermal conductivity was compared.", "properties": {"density": {"bar": "met", "least_change_taken_as_resolved": "12%"}, "Young's modulus": {"bar": "missed, with an error in a change of 21% (23% among films), against a bar of 11% and 64% for predicting no change", "least_change_taken_as_resolved": "26%"}, "refractive index": {"bar": "missed, with an error in a change of 4.1% among films, against a bar of 3.5% and 19% for predicting no change", "least_change_taken_as_resolved": "7%"}, "dielectric constant κ": {"bar": "missed, with an error in a change of 37% (45% among films), against a bar of 15% and 90% for predicting no change", "least_change_taken_as_resolved": "45%"}, "Tauc gap": {"bar": "missed, with an error in a change of 23%, against a bar of 9% and 39% for predicting no change", "least_change_taken_as_resolved": "26%"}, "mean bond length": {"bar": "missed, with an error in a change of 2.7% among films, against a bar of 2% and 22% for predicting no change", "least_change_taken_as_resolved": "4%"}, "mean coordination number": {"bar": "missed, with an error in a change of 13% (15% among films), against a bar of 10% and 69% for predicting no change", "least_change_taken_as_resolved": "17%"}}}, "atoms_in_the_cell": {"N": 42, "O": 17, "Si": 33, "Zr": 7}, "density_g_per_cm3": 3.523, "youngs_modulus_gpa": 176.046, "mean_coordination": 4.3, "mean_bond_length_angstrom": 1.827, "formation_energy_ev_per_atom": -1.658, "static_dielectric_constant": 11.114, "refractive_index": 2.082, "tauc_gap_ev": 3.45, "bulk_modulus_gpa": 101.891, "shear_modulus_gpa": 72.624, "electronic_dielectric_constant": 4.171, "hse06_gap_between_levels_at_gamma_ev": 3.24, "failures": [], "structure_from_the_learned_potential": {"cubic_cell_side_angstrom": 10.479, "positions_angstrom": {"N": [[1.056, 5.92, 0.089], [8.446, 3.375, 4.584], [5.783, 3.123, 3.344], [1.941, 2.155, 6.303], [3.366, 3.799, 4.494], [5.678, 4.996, 5.29], [10.012, 3.422, 6.8], [5.264, 2.105, 5.814], [0.088, 6.137, 7.86], [5.322, 0.198, 3.226], [6.382, 7.344, 5.386], [5.503, 6.233, 7.969], [8.392, 3.517, 1.969], [3.648, 2.335, 8.724], [2.993, 8.992, 2.279], [9.376, 9.997, 9.948], [5.68, 8.907, 1.082], [6.713, 5.26, 0.166], [3.509, 10.379, 10.271], [9.213, 0.857, 7.336], [2.711, 6.938, 8.364], [8.04, 5.57, 6.803], [1.795, 5.147, 6.111], [7.672, 8.833, 3.316], [0.009, 8.06, 3.528], [8.919, 7.901, 8.688], [9.086, 7.703, 1.219], [0.585, 2.693, 4.15], [9.11, 8.057, 5.998], [1.407, 3.974, 8.598], [3.266, 9.728, 4.854], [2.466, 2.705, 0.341], [5.042, 1.941, 0.973], [3.663, 6.723, 4.936], [1.451, 7.915, 6.082], [1.059, 8.527, 10.117], [3.206, 1.487, 3.308], [7.469, 0.57, 1.386], [5.154, 6.939, 2.691], [1.45, 0.345, 8.523], [9.287, 4.366, 9.715], [6.021, 0.52, 9.402]], "O": [[7.648, 2.912, 7.213], [5.01, 8.449, 9.082], [7.253, 5.519, 3.157], [4.193, 8.424, 6.729], [3.964, 4.852, 9.825], [7.475, 2.607, 10.078], [2.06, 5.733, 3.216], [9.718, 10.297, 2.219], [1.296, 0.537, 0.927], [9.976, 5.221, 3.205], [4.052, 0.412, 7.311], [0.541, 3.341, 1.813], [3.476, 7.229, 0.448], [0.13, 10.137, 5.359], [5.83, 3.787, 8.535], [9.871, 1.852, 0.232], [7.014, 9.934, 5.721]], "Si": [[9.129, 0.438, 0.823], [6.397, 5.986, 6.506], [0.113, 8.5, 5.138], [3.44, 10.206, 3.263], [9.946, 3.603, 3.058], [0.971, 2.14, 0.863], [1.221, 3.714, 6.873], [5.276, 6.502, 4.335], [8.039, 4.065, 0.339], [2.668, 1.22, 7.663], [5.02, 3.489, 4.873], [2.85, 3.711, 9.479], [2.117, 7.139, 10.005], [5.091, 9.697, 10.043], [9.087, 6.856, 7.374], [2.683, 5.35, 4.654], [6.521, 1.422, 0.26], [0.231, 5.139, 9.303], [2.269, 2.466, 4.443], [7.345, 3.863, 3.284], [1.548, 6.527, 7.123], [3.718, 1.596, 10.388], [9.286, 8.759, 2.596], [9.634, 8.326, 10.175], [5.536, 5.116, 9.339], [4.18, 7.999, 1.731], [8.475, 3.984, 6.24], [7.569, 8.524, 5.126], [4.325, 7.471, 8.034], [4.862, 1.84, 2.697], [6.56, 9.86, 2.314], [1.794, 10.109, 10.097], [3.081, 8.214, 5.521]], "Zr": [[10.089, 9.717, 7.89], [6.98, 6.75, 1.646], [5.078, 0.036, 5.57], [0.587, 6.446, 2.205], [5.683, 2.033, 7.828], [9.203, 2.417, 8.599], [9.903, 1.578, 5.473]]}}, "structure_relaxed_by_dft": {"cubic_cell_side_angstrom": 10.457, "positions_angstrom": {"N": [[1.063, 5.892, 0.088], [8.428, 3.396, 4.542], [5.76, 3.119, 3.337], [2.012, 2.175, 6.31], [3.334, 3.787, 4.468], [5.658, 4.987, 5.27], [9.991, 3.381, 6.777], [5.225, 2.096, 5.802], [0.078, 6.132, 7.842], [5.295, 0.198, 3.221], [6.372, 7.336, 5.375], [5.49, 6.222, 7.944], [8.376, 3.524, 1.963], [3.67, 2.348, 8.706], [2.964, 8.984, 2.254], [9.392, 10.004, 9.941], [5.668, 8.887, 1.08], [6.7, 5.244, 0.166], [3.514, 10.37, 10.234], [9.181, 0.817, 7.362], [2.701, 6.91, 8.333], [8.021, 5.552, 6.796], [1.743, 5.14, 6.058], [7.654, 8.813, 3.307], [0.013, 8.023, 3.517], [8.867, 7.899, 8.681], [9.069, 7.686, 1.211], [0.528, 2.598, 4.211], [9.079, 8.035, 5.988], [1.406, 3.963, 8.562], [3.251, 9.723, 4.842], [2.46, 2.709, 0.338], [5.048, 1.94, 0.962], [3.642, 6.711, 4.934], [1.431, 7.93, 6.082], [1.059, 8.506, 10.076], [3.18, 1.491, 3.277], [7.465, 0.566, 1.392], [5.14, 6.946, 2.692], [1.466, 0.369, 8.511], [9.263, 4.359, 9.677], [6.033, 0.507, 9.375]], "O": [[7.658, 2.834, 7.106], [4.993, 8.414, 9.073], [7.215, 5.531, 3.128], [4.187, 8.413, 6.704], [3.976, 4.832, 9.796], [7.49, 2.585, 10.047], [2.088, 5.744, 3.164], [9.706, 10.278, 2.243], [1.311, 0.535, 0.95], [9.979, 5.194, 3.291], [4.068, 0.392, 7.321], [0.567, 3.326, 1.906], [3.47, 7.212, 0.443], [0.064, 10.126, 5.335], [5.888, 3.801, 8.47], [9.88, 1.878, 0.28], [7.025, 9.951, 5.681]], "Si": [[9.135, 0.45, 0.84], [6.38, 5.969, 6.489], [0.095, 8.488, 5.122], [3.417, 10.191, 3.244], [9.895, 3.57, 3.128], [0.996, 2.144, 0.926], [1.221, 3.687, 6.836], [5.256, 6.497, 4.328], [8.029, 4.058, 0.332], [2.697, 1.239, 7.655], [4.985, 3.483, 4.861], [2.842, 3.712, 9.455], [2.115, 7.114, 9.978], [5.087, 9.675, 10.013], [9.052, 6.847, 7.377], [2.664, 5.339, 4.621], [6.524, 1.41, 0.256], [0.232, 5.128, 9.271], [2.243, 2.433, 4.455], [7.307, 3.876, 3.259], [1.532, 6.51, 7.09], [3.723, 1.607, 10.358], [9.272, 8.734, 2.591], [9.619, 8.328, 10.149], [5.54, 5.101, 9.303], [4.154, 7.986, 1.732], [8.471, 3.985, 6.222], [7.56, 8.513, 5.115], [4.311, 7.452, 8.008], [4.842, 1.844, 2.681], [6.543, 9.844, 2.312], [1.794, 10.096, 10.087], [3.061, 8.21, 5.503]], "Zr": [[10.121, 9.683, 7.853], [6.954, 6.758, 1.622], [5.056, 0.028, 5.577], [0.562, 6.387, 2.202], [5.727, 2.025, 7.798], [9.237, 2.392, 8.609], [9.673, 1.541, 5.459]]}}, "run_times": ["melt and quench on the learned potential PET-MAD-S 1.6 (with VASP's single points, to correct its pressure), 6 runs (97 to 102 atoms): 4,944 to 6,184 s each on 4 vCPUs (AMD EPYC, Intel Xeon).", "r²SCAN+rVV10 relaxation in VASP, 6 runs (97 to 102 atoms): 175 to 527 s each on 16 vCPUs (AMD EPYC, Intel Xeon).", "r²SCAN response to a field in VASP, 4 runs (99 to 102 atoms): 583 to 1,574 s each on 16 vCPUs (AMD EPYC, Intel Xeon).", "r²SCAN+rVV10 force constants in VASP, 4 runs (99 to 102 atoms): 322 to 753 s each on 16 vCPUs (AMD EPYC, Intel Xeon).", "r²SCAN+rVV10 elastic constants in VASP, 6 runs (97 to 102 atoms): 554 to 881 s each on 16 vCPUs (AMD EPYC, Intel Xeon).", "HSE06 levels in VASP, 4 runs (99 to 102 atoms): 94 to 235 s each on 16 vCPUs (AMD EPYC, Intel Xeon).", "r²SCAN optical spectrum in VASP, 4 runs (99 to 102 atoms): 402 to 734 s each on 16 vCPUs (Intel Xeon)."]}